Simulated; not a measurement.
{"formula": "Co(HSeO3)2·2H2O", "space_group": "P2_1/c", "property": "band gap", "method": {"name": "HSE06, without phonons or spin–orbit coupling", "program": "dft", "known_error": "In our tests on 44 magnetic insulators of 3d metals, HSE06 missed the measured gap, mostly an edge of absorption, by 0.7 eV on average, and was usually too wide."}, "notes": ["Excitations within a partly filled d shell can absorb light far below this gap.", "The remaining notes are on the crystal's structure and ground state.", "r²SCAN+U+rVV10 can choose the wrong magnetic order, or give one to a crystal that really has none."], "caution": "The crystal's structure or ground state is in some doubt; see the notes after the results.", "structure": {"cell": {"a": 7.067, "b": 6.795, "c": 8.318, "beta": 120.32}, "sites": [["Co", "2a", 0, 0, 0], ["H", "4e", 0.1178, 0.2149, 0.3746], ["H", "4e", 0.2089, 0.161, 0.5853], ["H", "4e", 0.5051, 0.0287, 0.2371], ["Se", "4e", 0.333, 0.7355, 0.39], ["O", "4e", 0.0795, 0.6794, 0.3447], ["O", "4e", 0.2008, 0.2324, 0.0034], ["O", "4e", 0.2896, 0.5669, 0.7545], ["O", "4e", 0.3451, 0.5452, 0.2441]], "relaxed_in": "r²SCAN+U+rVV10 (U = 2.3 eV on Co)", "starting_structure": "a calculated one from the Materials Project"}, "values": {"band_gap_eV": 4.43, "gap_type": "direct", "valence_top_at": "Γ", "conduction_bottom_at": "Γ", "least_direct_gap_eV": 4.43, "sizes_of_the_largest_moments_within_atomic_spheres_μB": {"Co": 2.63}}, "ground_state": {"method": "r²SCAN+U+rVV10", "program": "dft", "energy_above_hull_meV_per_atom": 0, "band_gap_eV": 3.49, "magnetic_order": "ferromagnetic", "kind_of_order_is_decided_in_this_method": false}, "notes_on_the_results": {"notes": ["Both edges belong to the minority spin.", "The remaining notes are on the crystal's structure and ground state.", "The magnetic order is undecided, since the lowest states are too close to rank with confidence.", "The gap depends on the order: in r²SCAN+U+rVV10 and on the same k-points, another state, with opposed spins and no net moment, has a gap that is 0.17 eV wider."]}, "run_times": {"this_property": ["HSE06 single point with band energies (34 atoms, 20 k-points, bands at 6 k-points, spin-polarised): 1.7 min on 16 vCPUs (AMD EPYC)."]}}